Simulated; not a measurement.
{"formula": "BaZr2O5", "space_group": "C2/m", "property": "dielectric response", "method": {"name": "r²SCAN perturbation theory, at 0 K", "program": "dft"}, "notes": ["The indices and the reflectance, at normal incidence, hold well below the gap and above the vibrations, and the polarisability is by Clausius and Mossotti's relation. A single permittivity is a mean over directions, and the single index and the reflectance follow from the mean electronic permittivity. The principal indices are listed lowest first, and the birefringence is their spread.", "Tensors have x along a and y in the plane of a and b, and a Born tensor is that of the atom at its site's listed position, with a row for each direction of the field. An element's sites are numbered in the structure's order.", "The listed frequencies are harmonic, at Γ and transverse, with each degenerate set given once. Stability away from Γ wasn't calculated.", "The remaining notes are on the crystal's structure and ground state.", "The gap in r²SCAN is typically 20 to 30% too narrow, by our tests."], "caution": "Some of these results are doubtful; see the notes after them.", "structure": {"cell": {"a": 18.38, "b": 4.127, "c": 9.874, "beta": 102.17}, "sites": [["Ba", "2a", 0, 0, 0], ["Ba", "4i", 0.1494, 0, 0.5028], ["Zr", "4i", 0.2924, 0, 0.1292], ["Zr", "4i", 0.3421, 0, 0.8159], ["Zr", "4i", 0.4624, 0, 0.2915], ["O", "2d", 0, 0.5, 0.5], ["O", "4i", 0.0379, 0, 0.7231], ["O", "4i", 0.1765, 0, 0.1629], ["O", "4i", 0.2377, 0, 0.8991], ["O", "4i", 0.2983, 0, 0.6196], ["O", "4i", 0.35, 0, 0.3198], ["O", "4i", 0.3873, 0, 0.0617], ["O", "4i", 0.4497, 0, 0.8111]], "relaxed_in": "r²SCAN", "starting_structure": "a guess, made by putting other elements into another crystal's structure, and relaxing or resizing it with learned potentials"}, "values": {"static_permittivity": null, "electronic_permittivity": 4.1, "ionic_permittivity": null, "refractive_index": 2.02, "principal_refractive_indices": [2.009, 2.015, 2.047], "birefringence": 0.038, "reflectance_below_the_gap": 0.115, "electronic_polarisability_Å3_per_formula_unit": 14.8, "static_permittivity_tensor": null, "electronic_permittivity_tensor": [[4.04, 0, -0.01], [0, 4.19, 0], [-0.01, 0, 4.06]], "born_charges_e": [{"site": "Ba1", "mean": 2.84, "tensor": [[2.76, 0, 0.03], [0, 2.79, 0], [-0.16, 0, 2.97]]}, {"site": "Ba2", "mean": 2.8, "tensor": [[2.62, 0, -0.27], [0, 2.88, 0], [-0.26, 0, 2.9]]}, {"site": "Zr1", "mean": 4.82, "tensor": [[5.26, 0, 0.48], [0, 4.65, 0], [0.06, 0, 4.56]]}, {"site": "Zr2", "mean": 4.97, "tensor": [[4.83, 0, -0.1], [0, 5.12, 0], [-0.03, 0, 4.98]]}, {"site": "Zr3", "mean": 5.63, "tensor": [[5.05, 0, -0.19], [0, 6.68, 0], [0.27, 0, 5.15]]}, {"site": "O1", "mean": -2.67, "tensor": [[-1.42, 0, -0.49], [0, -1.47, 0], [-0.51, 0, -5.11]]}, {"site": "O2", "mean": -2.89, "tensor": [[-1.62, 0, 0.12], [0, -5.43, 0], [0.06, 0, -1.63]]}, {"site": "O3", "mean": -2.67, "tensor": [[-2.49, 0, 0.28], [0, -4.19, 0], [0.34, 0, -1.34]]}, {"site": "O4", "mean": -2.61, "tensor": [[-2.11, 0, -0.01], [0, -3.63, 0], [0.09, 0, -2.1]]}, {"site": "O5", "mean": -2.41, "tensor": [[-1.83, 0, -0.29], [0, -1.88, 0], [-0.23, 0, -3.52]]}, {"site": "O6", "mean": -2.51, "tensor": [[-2.73, 0, -0.49], [0, -1.73, 0], [-0.64, 0, -3.08]]}, {"site": "O7", "mean": -2.54, "tensor": [[-3.12, 0, 0.09], [0, -1.43, 0], [0.13, 0, -3.06]]}, {"site": "O8", "mean": -2.67, "tensor": [[-4.51, 0, 0.62], [0, -1.7, 0], [0.56, 0, -1.8]]}], "infrared_active_frequencies_cm-1": [16, 49, 78, 81, 92, 101, 106, 120, 133, 147, 161, 169, 206, 216, 217, 234, 257, 265, 270, 292, 294, 307, 314, 370, 374, 411, 426, 459, 464, 486, 542, 564, 588, 661, 698, 779], "permittivity_that_each_adds": null, "other_optical_frequencies_cm-1": [73, 80, 84, 98, 110, 121, 135, 169, 177, 184, 193, 216, 237, 245, 250, 272, 283, 288, 292, 297, 336, 359, 411, 435, 440, 452, 460, 464, 573, 578, 680, 689, 771], "highest_polar_longitudinal_frequency_cm-1": 803}, "ground_state": {"method": "r²SCAN", "program": "dft", "energy_above_hull_meV_per_atom": 88, "magnetic_order": "none"}, "notes_on_the_results": {"notes": ["The static permittivity is too unsure to count as a result. A polar vibration, at 16 cm⁻¹, is too near zero to tell whether the crystal would distort, since for such a vibration a real frequency under 20 cm⁻¹ can't be told from an imaginary one. As calculated, the static permittivity would be 23.8 along b, and from 29.4 to 109 in the plane of a and c, with a mean of 53.9. The polar vibrations' mean frequency, weighted by what each adds and taken over inverse squares, is only roughly 20 cm⁻¹.", "The lowest optical vibration's kinetic energy is 61% Ba, 20% O and 18% Zr, and the highest one's 95% O.", "The structure's symmetry forbids piezoelectricity."], "on_the_method": {"known_error": "In our tests against measurements, in r²SCAN, electronic permittivities under 5, in transition metals' compounds, were typically 10% off (4 crystals)."}}, "run_times": {"this_property": ["r²SCAN DFPT Γ-point phonons, permittivity and Born charges with their ground state (24 atoms, 24 k-points, further k-points of its own for the field's response): 31 s on 16 vCPUs (AMD EPYC)."]}}